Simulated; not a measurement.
{"formula": "MnGa2O4", "space_group": "Fd-3m", "property": "lattice thermal conductivity", "of": {"temperature_K": 300}, "method": {"name": "the phonons' Boltzmann equation with three-phonon, four-phonon and isotope scattering but none by spins, and wave-like tunnelling between branches, on forces from r²SCAN+U", "program": "The DFT code, phono3py 4.13 and FourPhonon 1.3, with our own scripts for the force constants", "known_error": "In our test of r²SCAN near 300 K on 44 crystals that are bonded in three dimensions, it lay typically 13% above single crystals' measured values and 50% above polycrystals', and one in ten was off by a factor of 2. None of those was a metal or a magnet, or held hydrogen."}, "notes": ["The crystal is taken as perfectly ordered, and any mixing of its elements on one kind of site, as in a solid solution, would usually lower the conductivity, and greatly if their masses differ widely.", "The conductivity is a mean over directions, for the perfect lattice as it is at 0 K, whether or not that survives to this temperature.", "The force constants were fitted to the forces in 44 randomly displaced supercells, with Born charges found by perturbation theory with PBEsol+U, on the crystal as relaxed in that, with a U of 3.9 eV on Mn.", "The forces are those of the antiferromagnetic state that was calculated, at 0 K. Heat that the spins carry is left out, and so is their scattering of phonons. That scattering would lower the lattice's part, above all where the spins are disordered. In our test at 300 K, MnF₂, MnO and MnTe, and NiO and Fe₂O₃ with a U, came out at 0.7 to 1.4 times their measured conductivities, but Cr₂O₃ at 3.4 times.", "The strongest bonds set the cubic forces' share, which says little of a loosely held atom.", "The carriers' medians are weighted by the heat that each mode carries, and that of the free path needn't be the product of the other two. These medians follow whichever modes still carry the heat, so more scattering can raise them.", "Branches are counted from the lowest at each wavevector.", "The phonons' mesh has 729 wavevectors, and a listed mode's share of the heat is that of all its equivalent wavevectors together. The modes nearest Γ also stand for the longer waves that the mesh misses, so their shares, and those of the lowest frequencies, depend on the mesh.", "Tunnelling between branches is in the conductivity, and is left out of the shares of the heat and of the medians.", "The grains' walls are taken to scatter every phonon.", "The heat capacity and the diffusivity too are the vibrations' alone.", "Wavevectors q are in the reciprocal axes of the conventional cell.", "The remaining notes are on the crystal's structure and ground state.", "In our tests on oxides of divalent Mn or Ni, the gap in r²SCAN with a U was mostly too narrow, by up to 1.8 eV.", "r²SCAN+U can choose the wrong magnetic order, or give one to a crystal that really has none."], "values": {"conductivity_W_per_m_K": 16, "isotopically_pure_conductivity_W_per_m_K": 16, "conductivity_in_100_nm_grains_W_per_m_K": 7.8, "frequency_below_which_heat_is_carried_in_100_nm_grains_cm-1": {"50%": 95, "90%": 267}, "percent_of_heat_by_the_lowest_three_branches_in_100_nm_grains": 72, "lattice_thermal_diffusivity_mm2_per_s": 5.5, "isochoric_heat_capacity_MJ_per_m3_K": 2.94, "heat_carriers": {"median_free_path_nm": 110, "median_speed_km_per_s": 3.6, "median_lifetime_ps": 24, "percent_of_heat_capacity_that_carries_half_the_heat": 0.53}, "frequency_below_which_heat_is_carried_cm-1": {"50%": 61, "90%": 189}, "percent_of_heat_by_frequency_cm-1": {"0 to 50": 20, "50 to 100": 58, "100 to 150": 10, "150 to 200": 3, "200 to 250": 4, "250 to 300": 3, "over 300": 3}, "percent_of_heat_by_branch": {"1": 24, "2": 33, "3": 29, "4": 0, "5": 1, "6": 2, "7 to 42": 11}, "modes_that_carry_the_most_heat": [{"branch": 3, "at": "q = (1/9, 1/9, 1/9)", "equivalent_wavevectors": 8, "frequency_cm-1": 56, "speed_km_per_s": 7.3, "lifetime_ps": 72, "percent_of_heat": 13.3}, {"branch": 3, "at": "q = (1/3, 1/9, 1/9)", "equivalent_wavevectors": 24, "frequency_cm-1": 99, "speed_km_per_s": 6.3, "lifetime_ps": 17, "percent_of_heat": 4.8}, {"branch": 2, "at": "q = (2/9, 0, 0)", "equivalent_wavevectors": 6, "frequency_cm-1": 35, "speed_km_per_s": 3.9, "lifetime_ps": 120, "percent_of_heat": 4.3}, {"branch": 1, "at": "q = (2/9, 0, 0)", "equivalent_wavevectors": 6, "frequency_cm-1": 35, "speed_km_per_s": 3.9, "lifetime_ps": 120, "percent_of_heat": 4.3}, {"branch": 1, "at": "q = (1/9, 1/9, 1/9)", "equivalent_wavevectors": 8, "frequency_cm-1": 24, "speed_km_per_s": 3.2, "lifetime_ps": 120, "percent_of_heat": 4.1}, {"branch": 2, "at": "q = (1/9, 1/9, 1/9)", "equivalent_wavevectors": 8, "frequency_cm-1": 24, "speed_km_per_s": 3.2, "lifetime_ps": 120, "percent_of_heat": 4.1}, {"branch": 2, "at": "q = (2/9, 2/9, 0)", "equivalent_wavevectors": 12, "frequency_cm-1": 50, "speed_km_per_s": 4.0, "lifetime_ps": 59, "percent_of_heat": 4.0}, {"branch": 3, "at": "q = (2/9, 0, 0)", "equivalent_wavevectors": 6, "frequency_cm-1": 57, "speed_km_per_s": 6.5, "lifetime_ps": 37, "percent_of_heat": 3.8}], "heat_capacity_weighted_anharmonic_linewidth_percent_of_frequency": 1.8, "cubic_forces_at_classical_thermal_displacements_percent_of_harmonic": 15, "four_phonon_percent_of_heat_carrying_phonons_scattering": 4, "tunnelling_percent_of_conductivity": 4}, "structure": {"origin_choice": 2, "cell": {"a": 8.454}, "sites": [["Mn", "8a", 0.125, 0.125, 0.125], ["Ga", "16d", 0.5, 0.5, 0.5], ["O", "32e", 0.2642, 0.2642, 0.2642]], "relaxed_in": "r²SCAN+U (U = 1.7 eV on Mn)", "starting_structure": "a calculated one from the Open Quantum Materials Database"}, "ground_state": {"method": "r²SCAN+U", "program": "dft", "energy_above_hull_meV_per_atom": 0, "magnetic_order": "antiferromagnetic"}, "notes_on_the_results": {"notes": ["The conductivity would be 4% higher without four-phonon scattering, and unchanged in the relaxation-time approximation.", "Our own correction for the longest sound waves, which phono3py's mesh samples poorly, gives 16% of the conductivity.", "Tunnelling isn't calculated again for the mean values without four-phonon scattering, with one isotope of each element and in grains, but is held at 0.57 W/(m K).", "By the fitted force constants, the lowest optical mode at Γ is 138 cm⁻¹, with 94% of its kinetic energy on Ga; and the lowest mode of the waves that double the cell, at L, is 82 cm⁻¹, moving the atoms mostly across the wavevector, with 60% of its kinetic energy on Ga, 21% on O and 18% on Mn.", "A separate calculation of its harmonic spectrum, by frozen waves, found no imaginary mode at its own wavevectors."]}, "run_times": {"this_property": ["Drawing of randomly displaced supercells: 1 s on 4 vCPUs (AMD EPYC).", "r²SCAN+U single point, 48 runs (spin-polarised): from 8 s (42 atoms, 2×2×2 k-mesh) to 26 s (70 atoms, 2×2×2 k-mesh) on 16 vCPUs, summing to 12 min.", "PBEsol+U single point, 2 runs (14 atoms, spin-polarised): 11 s (4×4×4 k-mesh) and 13 s (7×7×7 k-mesh) on 4 vCPUs (AMD EPYC).", "PBEsol+U relaxation (14 atoms, 4×4×4 k-mesh, spin-polarised, 5 steps): 14 s on 4 vCPUs (AMD EPYC).", "PBEsol+U single point with band energies, 2 runs (14 atoms, 7×7×7 k-mesh, spin-polarised): 14 s (bands at 9 k-points) and 19 s (bands at 33 k-points) on 4 vCPUs (AMD EPYC).", "PBEsol+U DFPT permittivity and Born charges with their ground state (14 atoms, 5×5×5 k-mesh, 6×6×6 k-mesh for the field's response in a reduced basis, spin-polarised): 82 s on 16 vCPUs (AMD EPYC).", "phono3py and FourPhonon, phonon Boltzmann transport with three-phonon scattering and randomly sampled four-phonon processes, after a fit of force constants to given forces (14 atoms, 729 three-phonon q-points): 1.8 min on 16 vCPUs (Intel Xeon).", "Together these used 4.2 vCPU-hours."]}}